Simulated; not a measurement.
{"formula": "MnWO4", "space_group": "P2/c", "property": "the optical frequencies, with the atoms that move in each", "method": {"name": "lattice dynamics at Γ, starting from the crystal as relaxed in r²SCAN+D4", "program": "our DFT code", "run_in": "r²SCAN+D4", "as_run": ["Our DFT code calculated the vibrations at Γ from displacements in r²SCAN+D4, for the relaxed crystal, in its magnetic order."], "in_general": "The harmonic frequencies at the zone centre of the primitive cell are calculated in the ground state's own method and magnetic order, for a metal or an insulator. They leave out the longitudinal shift, anharmonicity and the rest of the zone, so they can't show that a crystal is stable. Against 15 or more crystals' measurements, r²SCAN's and HSE06's highest frequency was typically 2 or 3% off, more if soft. Our DFT code gives the force constants, or VASP the forces on displaced atoms, from which our own scripts take them. The scripts impose the crystal's symmetry and the acoustic sum rule, and find the modes."}, "notes": ["Our DFT code calculated the vibrations at Γ from displacements in r²SCAN+D4, for the relaxed crystal, in its magnetic order."], "structure": {"cell": {"a": 4.766, "b": 5.735, "c": 4.981, "beta": 90.91}, "sites": [["Mn", "2e", 0, 0.181, 0.25], ["W", "2f", 0.5, 0.6824, 0.25], ["O", "4g", 0.246, 0.1235, 0.6018], ["O", "4g", 0.2864, 0.3956, 0.0581]], "relaxed_in": "r²SCAN+D4", "starting_structure": "a measured one from the Crystallography Open Database"}, "values": {"lowest_optical_vibration_at_Γ_in_cm⁻¹": 92, "highest_vibration_at_Γ_without_the_longitudinal_shift_in_cm⁻¹": 847}, "notes_on_the_results": {"notes": ["Optical vibrations at Γ in cm⁻¹, each with the element that has the largest share of its kinetic energy: 92 (82% W), 131 (57% W), 155 (47% O), 165 (47% W), 177 (73% O), 178 (80% Mn), 184 (73% Mn), 203 (70% Mn), 214 (64% Mn), 243 (82% O), 267 (80% O), 269 (96% O), 284 (36% Mn), 287 (53% O), 304 (85% O), 312 (98% O), 337 (99% O), 340 (87% O), 368 (90% O), 401 (97% O), 420 (98% O), 442 (96% O), 475 (97% O), 499 (98% O), 537 (99% O), 545 (90% O), 656 (97% O), 656 (95% O), 689 (97% O), 750 (89% O), 767 (91% O), 833 (99% O), 847 (96% O). In a polar crystal these are the transverse frequencies.", "Each element's frequency in cm⁻¹, if one of its atoms moved in every primitive cell, all in step, with the other atoms held, as a root mean square over sites and directions: Mn 201, W 251 and O 502. The root mean square of all the frequencies at Γ, with the three acoustic ones as zero, is 430 cm⁻¹."]}, "run_times": {"this_calculation": ["Our DFT code, r²SCAN+D4 finite-difference Γ-point phonons with their ground state (24 atoms, 75 k-points, spin-polarised): 12 min on 16 vCPUs (AMD EPYC)."]}}